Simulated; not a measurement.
{"formula": "NbIr", "space_group": "P4/mmm", "property": "the elastic constants, and the bulk, shear and Young's moduli", "method": {"name": "small strains, starting from the crystal as relaxed in LDA", "program": "our DFT code", "run_in": "LDA", "as_run": ["Our DFT code strained the relaxed crystal, in LDA."], "in_general": "The cell is strained slightly along each independent direction, its atoms are relaxed, and the elastic constants are read from the stresses, in the ground state's own method and magnetic order. The moduli are Hill's means for a dense polycrystal at 0 K. They say how a perfect crystal gives at first, and nothing of when it yields or breaks. Our DFT code, VASP or ABINIT gives the forces and stresses, and our own scripts fit the constants to them. Outside our DFT code they also relax the atoms, and they correct VASP's stress for its cutoff."}, "notes": ["Our DFT code strained the relaxed crystal, in LDA."], "structure": {"cell": {"a": 2.824, "c": 3.836}, "sites": [["Nb", "1a", 0, 0, 0], ["Ir", "1d", 0.5, 0.5, 0.5]], "relaxed_in": "LDA", "starting_structure": "a measured one from the Crystallography Open Database"}, "values": {"bulk_modulus_in_GPa": 297, "shear_modulus_in_GPa": 121, "Young's_modulus_in_GPa": 319}, "notes_on_the_results": {"notes": ["Elastic constants in GPa (atoms relaxed under strains of about 2%, x along a and y in the plane of a and b): C₁₁ = 493, C₁₂ = 154, C₁₃ = 223, C₃₃ = 495, C₄₄ = 153, C₆₆ = 54.9.", "A polycrystal, by Hill's mean: bulk modulus 297 GPa, shear modulus 121 GPa, Young's modulus 319 GPa, Poisson's ratio 0.32."]}, "run_times": {"this_calculation": ["Our DFT code, LDA relaxation in a fixed cell for the elastic constants, 4 runs (2 atoms, 17,661 k-points, 1 step): 4 to 15 s each on 16 vCPUs (AMD EPYC), summing to 32 s."]}}